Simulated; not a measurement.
{"formula": "Sc4InGeC2", "space_group": "P-6m2", "property": "plasma frequency and Fermi velocity", "method": {"name": "r²SCAN", "program": "The DFT code and BoltzTraP2 26.3.1", "known_error": "In our tests on 28 metals, its plasma frequencies missed the measured ones by 13% in the median and were mostly too high, most of all in the magnets Fe and FeSn, at 1.7 and 2.6 times the measured."}, "notes": ["BoltzTraP2 interpolated the bands from 735 irreducible k-points. The sums over the Fermi surface are at 300 K, without spin–orbit coupling. The plasma frequency is Drude's, unscreened. All electrons are taken to have one mean free path λ, which isn't calculated. Correlations that make electrons heavier are left out."], "values": {"plasma_frequency_eV": 4.4, "rms_fermi_velocity_1e5_m_per_s": 7.29, "resistivity_times_mean_free_path_1e-16_ohm_m2": 22.0, "lowest_plasma_frequency_eV": 0.25, "highest_plasma_frequency_eV": 5.38, "resistivity_times_mean_free_path_along_best_axis_1e-16_ohm_m2": 14.7, "resistivity_times_mean_free_path_along_worst_axis_1e-16_ohm_m2": null}, "structure": {"cell": {"a": 3.333, "c": 14.641}, "sites": [["Sc", "2g", 0, 0, 0.3467], ["Sc", "2h", "1/3", "2/3", 0.1789], ["In", "1a", 0, 0, 0], ["Ge", "1d", "1/3", "2/3", 0.5], ["C", "2i", "2/3", "1/3", 0.262]], "relaxed_in": "r²SCAN", "starting_structure": "a calculated one from the Open Quantum Materials Database"}, "ground_state": {"method": "r²SCAN", "program": "dft", "energy_above_hull_meV_per_atom": 15, "magnetic_order": "none"}, "notes_on_the_results": {"notes": ["The plasma frequency is 5.38 eV in the ab plane and 0.25 along c, with a root mean square of 4.40. On their own k-mesh, these sums have 0.24 states per eV and atom at the Fermi level.", "The resistivity times λ is 14.7 × 10⁻¹⁶ Ω m² in the ab plane and 4500 along c, with a harmonic mean of 22.0. A product of over 999 isn't given as a value, since it is only rough, and the k-mesh's noise can make it far too low."]}, "run_times": {"this_property": ["r²SCAN single point with band energies, 2 runs (8 atoms, 432 k-points): 16 s (bands at 72 k-points) and 22 s (bands at 132 k-points) on 4 vCPUs (AMD EPYC).", "r²SCAN single point with band energies, 5 runs (8 atoms, 432 k-points): from 10 s (bands at 320 k-points) to 17 s (bands at 735 k-points) on 16 vCPUs (AMD EPYC), summing to 64 s.", "BoltzTraP2, band interpolation and Boltzmann transport, 4 runs (8 atoms, 4 bands): from 7 s (132 irreducible k-points) to 9 s (735 irreducible k-points) on 4 vCPUs (AMD EPYC), summing to 33 s.", "Together these used 22 vCPU-minutes."]}}